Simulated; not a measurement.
{"formula": "CaNi4Zn", "space_group": "F-43m", "property": "Bader charges", "method": {"name": "r²SCAN, with Bader's analysis of the density", "program": "our DFT code", "known_error": "In our tests on over 100 crystals, our DFT code's and VASP's mean charges of an element differed by 0.01 e in the median, and by about 0.3 e at most, in perchlorates, where our DFT code's match a calculation with all the electrons."}, "notes": ["A Bader charge is not an oxidation state: in a salt it's usually smaller, and in an alloy it also counts how the atoms share the space.", "Our own script averages the atoms' charges, and gives any maximum of the density on a bond between two like atoms of a non-metal or metalloid to those atoms.", "Electrons between the atoms, as in an electride, count as an atom's unless the density has a maximum there."], "caution": "The crystal's structure or ground state is in some doubt; see the notes after the results.", "values": {"mean_charges_e": {"Ca": 1.27, "Ni": -0.36, "Zn": 0.17}, "mean_basin_volumes_Å3": {"Ca": 11.3, "Ni": 13.6, "Zn": 14.5}}, "structure": {"cell": {"a": 6.848}, "sites": [["Ca", "4a", 0, 0, 0], ["Ni", "16e", 0.624, 0.624, 0.624], ["Zn", "4c", 0.25, 0.25, 0.25]], "relaxed_in": "r²SCAN", "starting_structure": "a calculated one from the Alexandria database"}, "ground_state": {"method": "r²SCAN", "program": "our DFT code", "energy_above_hull_meV_per_atom": 70, "magnetic_order": "ferromagnetic"}, "notes_on_the_results": {"notes": ["The remaining notes are on the crystal's structure and ground state.", "The crystal lies 70 meV per atom above another structure of this formula, one built by analogy with a form of LaNi₄Zn, in space group P-6m2.", "DFT often gives a metal weak moments that the real one lacks, so this one's may not be real."]}, "run_times": {"this_property": ["Our DFT code, r²SCAN single point with Bader charges (6 atoms, 10×10×10 k-mesh, spin-polarised): 91 s on 4 vCPUs (Intel Xeon)."]}}